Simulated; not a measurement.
{"title": "F• breaking the C–C back bond of (*C)₂(*CF)CF, on diamond(100)-(2×1), with one F on each dimer atom", "sort": "a radical's attack on a back bond", "process": "chemical etching, by neutral molecules or atoms in a vacuum, with no ions, light or solvent", "equation": "(*C)₂(*CF)CF + F(g) → (*C)(*CF)CF₂ + *C•", "notation": "A star marks an atom that is bound to the rest of the solid, a dot a dangling bond, and (g) one molecule or atom in the gas.", "surface": "diamond(100)-(2×1), with one F on each dimer atom. It was made from the H-ended face, with F in place of each H.", "molecules": ["F, fluorine atom"], "series": [{"series": "A radical breaks one of a surface atom's bonds (the surface: diamond(100)-(2×1), with one F on each dimer atom; the site: 1; the bond: to *C (a back bond); the atom's end groups: F; the atom's bonds to the solid: 3; the atom that the radical attacks: the reacting one)", "what_changes": "the etchant", "here": "F"}, {"series": "A radical breaks one of a surface atom's bonds (the etchant: F; the surface: diamond(100)-(2×1), with one F on each dimer atom; the site: 1; the atom's end groups: F; the atom's bonds to the solid: 3; the atom that the radical attacks: the reacting one; the kind of bond: one to the solid)", "what_changes": "the bond", "here": "to *C (a back bond)"}, {"series": "A radical breaks one of a surface atom's bonds (the etchant: F; the atom's end groups: F; the atom's bonds to the solid: 3; the atom that the radical attacks: the reacting one; the kind of bond: one to the solid)", "what_changes": "the surface and its site, and where an atom has unlike bonds the one that breaks", "here": "diamond(100)-(2×1), with one F on each dimer atom; site 1; (*C)₂(*CF)CF; bond to *C (a back bond)"}, {"series": "A radical breaks one of a surface atom's bonds (the etchant: F; the surface: diamond(100)-(2×1), with one F on each dimer atom; the site: 1; the atom's end groups at first: F; the atom that the radical attacks: the reacting one; the kind of bond: one to the solid; the earlier steps' gas: F₂)", "what_changes": "the number of earlier steps on that atom, and where an atom has unlike bonds the one that breaks", "here": "0, (*C)₂(*CF)CF, bond to *C (a back bond)"}], "method": {"slab": "The slab was cut from the bulk crystal, with 8 atomic layers and a back of H-ended dimers. The lowest 3 layers and their H are held. For this record DFT relaxed all but the 64 held atoms of the slab's 160 (C₁₂₈H₁₆F₁₆), in a periodic cell of 10.06 by 10.06 Å at 90° (1.01 nm²) that is 25 Å high.", "dft": "Plane-wave PAW DFT, with a cutoff of 570 eV (around which the plane waves fade out), a 2×2 mesh of k-points shifted from Γ by 0.5 and 0.5 of a step, Gaussian smearing of 0.01 eV and a dipole correction. Each gas is one molecule in a box, at the same cutoff. Structures were converged on r²SCAN+rVV10's own forces, to 0.03 eV/Å unless a doubt says otherwise, by our optimiser, in which a learned potential only chooses the next point. Each energy is then a single point with a search for lower electronic states, magnetic ones included. The values in HSE06-D3(BJ), rev-vdW-DF2, RPBE and ωB97M-V are such single points on r²SCAN+rVV10's structures, and not those methods' own minima or saddles. RPBE has no dispersion term, so can put a state that dispersion binds, as it does a large adsorbed molecule, far too high.", "search": "Paths were searched with the potential PET-MAD (PET-MAD-S 1.6, learned from r²SCAN without spin), with D3(BJ) added. From 2 choices of reacting atoms it relaxed 98 poses with the bonds half made, tried to climb from 4 of them to saddles, and drove the bonds from 10 other starts, and found 7 paths, repeats included. The lowest paths, if any, were then tried in DFT. Each saddle has a negative curvature in DFT, and was followed down on both sides. A lower path, or another reaction altogether, may exist. Any barrier between the gas and the path's start wasn't searched for in DFT. Beside those counts, a second search from 24 new starts, with another learned potential, offered DFT no further path. Paths that begin after some other reaction were refused. That was so for 7 of the first search's tries, so another reaction may come first. The lowest product was also sought by a second search, from new starts. Products with no other broken bond were also sought from every side of the bond. In a further try DFT led the etchant to the bond along 5 open lines, which PET-MAD had helped to choose. On a line, one of the etchant's atoms was held near points 0.2 Å apart while the rest relaxed roughly, and was then let go. Saddles were sought freely from the humps of any line that ended as asked. Of 5 starts, 2 gave the step's new bonds with no other change, and 3 took the etchant to another atom or bond. ", "clusters": "A value “on a cluster” is the slab's in HSE06-D3(BJ), plus the named method's less HSE06-D3(BJ)'s on C12H16F3, which is cut from each structure around the reacting atoms, with H on its 16 cut bonds. A gas is its own cluster. Those runs are the DFT code's, all-electron and scalar-relativistic, with the functionals in x2c-TZVPPall with added diffuse functions, and with no counterpoise correction. Whatever the cluster leaves out, such as most of a molecule's binding by dispersion, stays the hybrid's. As a test of the cut, the change from r²SCAN+rVV10 to HSE06-D3(BJ) in the barrier differs by 0.26 eV between cluster and slab, or 11% of that value.", "zero_point_terms": "They are harmonic, from the vibrations of 9 atoms at and around the reacting bonds, with all the others held.", "warnings": "The optimiser's points go through the program's interface for dynamics, which can warn of a trajectory's energy whenever the search jumps to an unrelated structure. A real change of electronic state at a given structure shows against its single point, and is then listed as a doubt."}, "known_errors": ["For five abstractions of H from silanes and germane by H or Br atoms in the gas, whose measured activation energies are 0.03 to 0.22 eV, r²SCAN+rVV10 and HSE06-D3(BJ) gave no barrier, and CCSD(T) on r²SCAN+rVV10's paths was 67% too low, so all missed our mark. The highest step of one atom's removal didn't predict the measured activation energies of eight whole etches of Si and SiO₂, and missed our mark. Three of those, all by halogens or their atoms, had a stage for which no path to a stable product was found, and the other five were off by 0.8 eV on average (about 80%).", "In a random 44 steps with a whole barrier, a harder search from another seed moved that by a mean 0.04 eV (3%), and lowered no highest saddle by over 0.05 eV, but in two it found only a barrier 0.3 or 0.5 eV (5 or 48%) higher. Of eight with a partial or stray path, it lowered one by 1.05 eV (75% of those barriers' mean). Of 11 with no barrier, it gave a saddle in one. ", "Energies are electronic ones, extrapolated to no smearing, with no zero-point, thermal or entropy terms and no spin–orbit coupling. They hold for this slab and coverage, and the slab's size wasn't varied for this case.", "A radical's barrier depends on the side from which it comes, and even a harder search can miss the best side. "], "doubts": ["Semilocal DFT spreads an unpaired electron too widely, which usually lowers a radical's barriers, and can remove them."], "reacting_bonds": {"mechanism_searched": "The radical binds to the reacting C atom, and the bond parts. An attack on the bond's other atom is another step.", "site_and_mechanism": "directly", "bonds_to_form": ["C113–F161"], "bonds_to_break": ["C113–C102"]}, "outcome": "Two saddles were found on the path. On the way other bonds change, and later change back (in intermediate 1, C113–C116 parted). The radical first breaks another of the atom's C–C bonds, which closes again as the named one opens. A free etchant may well be drawn to another atom first. ", "values": [{"quantity": "barrier", "definition": "The energy of saddle 2 less that of the path's start. It's the path's largest rise from a minimum to a later saddle.", "eV": {"r²SCAN+rVV10": 2.38, "HSE06-D3(BJ)": 2.93, "rev-vdW-DF2": 2.31, "RPBE": 3.12, "ωB97M-V on a cluster": 3.01}, "agreement": "The slab's 3 methods with dispersion span 0.62 eV, or 26% of r²SCAN+rVV10's value.", "zero_point_term_to_add_eV": {"r²SCAN+rVV10": -0.01}}, {"quantity": "saddle's energy from the gas", "definition": "The energy of saddle 2 less that of the reactants apart. It's negative where the saddle lies below the gas's level.", "eV": {"r²SCAN+rVV10": 2.27, "HSE06-D3(BJ)": 2.91, "rev-vdW-DF2": 2.15, "RPBE": 3.1, "ωB97M-V on a cluster": 2.99}, "agreement": "The slab's 3 methods with dispersion agree on the sign, and span 0.76 eV, or 33% of r²SCAN+rVV10's value. RPBE, without dispersion, has the same sign as r²SCAN+rVV10.", "zero_point_term_to_add_eV": {"r²SCAN+rVV10": 0.0}}, {"quantity": "reverse barrier, with further reactions", "definition": "The energy of saddle 1 less that of intermediate 1. It's the largest such rise on the way back from the path's end. It isn't that of the equation as written, since other bonds have changed too (in intermediate 1, C113–C116 parted).", "eV": {"r²SCAN+rVV10": 1.1, "HSE06-D3(BJ)": 1.3, "rev-vdW-DF2": 0.83, "RPBE": 0.75, "ωB97M-V on a cluster": 1.3}, "agreement": "The slab's 3 methods with dispersion span 0.47 eV, or 43% of r²SCAN+rVV10's value.", "zero_point_term_to_add_eV": {"r²SCAN+rVV10": -0.08}}, {"quantity": "adsorption energy", "definition": "The energy of the path's start less that of the reactants apart. It's negative where the gas binds, before it reacts. Only places near the reacting sites were searched.", "eV": {"r²SCAN+rVV10": -0.11, "HSE06-D3(BJ)": -0.02, "rev-vdW-DF2": -0.16, "RPBE": -0.02, "ωB97M-V on a cluster": -0.01}, "agreement": "The slab's 3 methods with dispersion agree on the sign, and span 0.14 eV, or 127% of r²SCAN+rVV10's value.", "zero_point_term_to_add_eV": {"r²SCAN+rVV10": 0.01}}, {"quantity": "reaction energy", "definition": "The energy of the path's end less that of the reactants apart. It's negative where the step releases energy. The product is the minimum in which this path ends, and may not be the lowest.", "eV": {"r²SCAN+rVV10": 1.49, "HSE06-D3(BJ)": 1.97, "rev-vdW-DF2": 1.55, "RPBE": 2.4, "ωB97M-V on a cluster": 2.01}, "agreement": "The slab's 3 methods with dispersion agree on the sign, and span 0.48 eV, or 32% of r²SCAN+rVV10's value. RPBE, without dispersion, has the same sign as r²SCAN+rVV10.", "zero_point_term_to_add_eV": {"r²SCAN+rVV10": 0.06}}], "rate_constants": {"about": "log₁₀ of rates in s⁻¹ over one saddle at one site, by harmonic transition-state theory. Each takes its method's energies, and r²SCAN+rVV10's quantum vibrations of the atoms that the zero-point terms cover, with those under 50 cm⁻¹ raised to that. The spread is that of the methods with dispersion. It isn't the whole error, since tunnelling, other paths, anharmonic motion and the other atoms' entropy are left out. None is given where a barrier is too low for the theory, or from a molecule that the method binds by under 3kT. They haven't been checked against measurements, and aren't rates of growth or etching.", "tables": [{"of": "From the gas over saddle 2. It's for a free site and an ideal gas at 1 Torr, and holds while adsorbed molecules mostly desorb again. None is given where they would mostly fill the site.", "rates": [{"celsius": 25, "log10_per_second": {"r²SCAN+rVV10": -34.6, "HSE06-D3(BJ)": -45.4, "rev-vdW-DF2": -32.7, "RPBE": -48.6, "ωB97M-V on a cluster": -46.9}, "spread_in_decades": 14.2}, {"celsius": 250, "log10_per_second": {"r²SCAN+rVV10": -18.2, "HSE06-D3(BJ)": -24.4, "rev-vdW-DF2": -17.1, "RPBE": -26.2, "ωB97M-V on a cluster": -25.2}, "spread_in_decades": 8.1}, {"celsius": 600, "log10_per_second": {"r²SCAN+rVV10": -9.5, "HSE06-D3(BJ)": -13.2, "rev-vdW-DF2": -8.8, "RPBE": -14.3, "ωB97M-V on a cluster": -13.7}, "spread_in_decades": 4.9}]}, {"of": "From the path's start over saddle 2. The molecule can desorb instead, so this doesn't rank gases by how readily they react.", "rates": [{"celsius": 25, "log10_per_second": {"r²SCAN+rVV10": -28.7, "HSE06-D3(BJ)": null, "rev-vdW-DF2": -27.6, "RPBE": null, "ωB97M-V on a cluster": null}}, {"celsius": 250, "log10_per_second": {"r²SCAN+rVV10": null, "HSE06-D3(BJ)": null, "rev-vdW-DF2": -11.0, "RPBE": null, "ωB97M-V on a cluster": null}}]}]}, "notes": ["A separate search over sites and conformers found no product of this equation alone that lies more than 0.05 eV below this path's."], "states": {"about": "All of these are r²SCAN+rVV10's, unless a key names another method. An atom's number is its place in the cell, and a bonded neighbour is any atom within about 1.3 times the sum of the covalent radii, which at a saddle can be a mere contact. Energies count from the surface before the step, with any arriving gas far away. An imaginary wavenumber is from DFT's curvature along a direction that the optimiser's model gave, so its size is a lower limit. Stiff vibrations are the harmonic ones above 1300 cm⁻¹, of the atoms around the reacting bonds alone. Atoms' moments are Hirshfeld's. A slab's gap and edges are those of the whole thin slab at its k-points, surface states and underside included, so they aren't the material's own. Those points omit Γ, so they can overstate even the slab's gap, and serve only to compare states. The dipole is the whole cell's, and is positive where its positive end is on top.", "in_order": [{"state": "the surface before the step", "is": "a minimum", "lengths_Å": {"C113–C102": 1.54}, "bonded_neighbours_Å": {"C102": "C85 1.53, C117 1.54, C113 1.54, C86 1.56", "C113": "F145 1.35, C102 1.54, C98 1.54, C116 1.62"}, "bader_charges_e": {"C102": -0.01, "C113": 0.66}, "gap_eV": {"r²SCAN+rVV10": 4.16, "HSE06-D3(BJ)": 4.56}, "band_edges_from_the_vacuum_eV": {"r²SCAN+rVV10": {"highest_filled": -8.59, "lowest_empty": -4.43}, "HSE06-D3(BJ)": {"highest_filled": -9.35, "lowest_empty": -4.79}}, "dipole_e_Å": -2.33}, {"state": "the arriving gas", "is": "an atom of F", "bonded_neighbours_Å": {"F161": "none"}, "bader_charges_e": {"F161": 0.0}, "moments_muB": {"molecule": 1.0, "F161": 1.0}}, {"state": "the path's start", "is": "a minimum", "energy_eV": -0.11, "lengths_Å": {"C113–F161": 3.51, "C113–C102": 1.54}, "bonded_neighbours_Å": {"C102": "C85 1.53, C113 1.54, C117 1.54, C86 1.56", "C113": "F145 1.35, C102 1.54, C98 1.54, C116 1.62", "F161": "none"}, "bader_charges_e": {"C102": -0.01, "C113": 0.65, "F161": -0.03}, "moments_muB": {"cell": 1.0, "F161": 0.95}, "gap_eV": {"r²SCAN+rVV10": 0.85, "HSE06-D3(BJ)": 2.47}, "dipole_e_Å": -2.39}, {"state": "saddle 1", "is": "a saddle", "energy_eV": 2.15, "lengths_Å": {"C113–F161": 1.91, "C113–C102": 1.52}, "angles_deg": {"C102–C113–F161": 103}, "imaginary_wavenumber_per_cm": 268, "bonded_neighbours_Å": {"C102": "C113 1.52, C85 1.53, C117 1.55, C86 1.56", "C113": "F145 1.31, C102 1.52, C98 1.53", "F161": "none"}, "bader_charges_e": {"C102": 0.02, "C113": 0.77, "F161": -0.44}, "moments_muB": {"cell": 1.0, "F161": 0.43, "C116": 0.24}, "gap_eV": {"r²SCAN+rVV10": 1.55, "HSE06-D3(BJ)": 2.6}, "dipole_e_Å": -2.47, "other_bonds_since_the_reactants": "C113–C116 parted"}, {"state": "intermediate 1", "is": "a minimum", "energy_eV": 1.04, "lengths_Å": {"C113–F161": 1.35, "C113–C102": 1.54}, "stiff_vibrations_per_cm": [1307], "bonded_neighbours_Å": {"C102": "C85 1.53, C117 1.53, C113 1.54, C86 1.57", "C113": "F145 1.31, F161 1.35, C98 1.54, C102 1.54", "F161": "C113 1.35"}, "bader_charges_e": {"C102": 0.0, "C113": 1.25, "F161": -0.65}, "moments_muB": {"cell": 1.0, "C116": 0.53, "F148": 0.12}, "gap_eV": {"r²SCAN+rVV10": 2.17, "HSE06-D3(BJ)": 2.51}, "dipole_e_Å": -2.29, "other_bonds_since_the_reactants": "C113–C116 parted"}, {"state": "saddle 2", "is": "a saddle", "energy_eV": 2.27, "lengths_Å": {"C113–F161": 1.39, "C113–C102": 1.93}, "angles_deg": {"C102–C113–F161": 149}, "imaginary_wavenumber_per_cm": 550, "bonded_neighbours_Å": {"C102": "C85 1.48, C117 1.51, C86 1.54", "C113": "F145 1.37, F161 1.39, C98 1.56", "F161": "C113 1.39"}, "bader_charges_e": {"C102": -0.01, "C113": 1.07, "F161": -0.6}, "moments_muB": {"cell": 1.0, "C102": 0.3, "C116": 0.24}, "gap_eV": {"r²SCAN+rVV10": 1.36, "HSE06-D3(BJ)": 2.12}, "dipole_e_Å": -2.35, "other_bonds_since_the_reactants": "C113–C116 parted"}, {"state": "the path's end", "is": "a minimum", "energy_eV": 1.49, "lengths_Å": {"C113–F161": 1.35, "C113–C102": 2.43}, "stiff_vibrations_per_cm": [1314], "bonded_neighbours_Å": {"C102": "C85 1.48, C86 1.48, C117 1.49", "C113": "F145 1.33, F161 1.35, C116 1.62, C98 1.64", "F161": "C113 1.35"}, "bader_charges_e": {"C102": -0.04, "C113": 1.27, "F161": -0.63}, "moments_muB": {"cell": 1.0, "C102": 0.54}, "gap_eV": {"r²SCAN+rVV10": 2.37, "HSE06-D3(BJ)": 3.14}, "dipole_e_Å": -2.31}]}, "structures": {"about": "Positions in Å of the reacting groups and the atoms that hold them, with the vacuum along +z. The minima and saddles are r²SCAN+rVV10's. The slab is periodic in its plane, so two bonded atoms may be printed a cell apart.", "the path's start": "C85 8.80 7.59 11.31; C86 8.80 10.07 11.49; C98 6.29 8.75 12.31; C102 8.80 8.75 12.31; C113 7.55 8.37 13.11; C116 7.55 6.75 13.09; C117 10.06 8.37 13.12; F145 7.55 8.81 14.39; F161 8.24 7.65 16.48", "saddle 1": "C85 8.79 7.59 11.34; C86 8.81 10.08 11.49; C98 6.28 8.73 12.29; C102 8.81 8.76 12.34; C113 7.54 8.61 13.16; C116 7.52 6.51 13.08; C117 10.08 8.39 13.13; F145 7.36 9.56 14.06; F161 8.16 7.72 14.73", "saddle 2": "C85 8.80 7.58 11.31; C86 8.80 10.07 11.50; C98 6.25 8.76 12.38; C102 8.88 8.73 12.25; C113 7.37 8.48 13.42; C116 7.59 6.57 13.08; C117 10.07 8.35 13.10; F145 7.88 9.64 13.95; F161 6.88 8.03 14.64", "the path's end": "C85 8.79 7.61 11.32; C86 8.83 10.09 11.46; C98 6.23 8.71 12.43; C102 8.97 8.80 12.18; C113 7.16 8.14 13.66; C116 7.54 6.65 13.16; C117 10.10 8.40 13.07; F145 7.98 9.08 14.15; F161 6.52 7.81 14.80"}, "run_times": ["r²SCAN+rVV10 relaxation, with the learned potential PET-MAD choosing the steps, 14 runs (160 to 161 atoms): 65 to 1,133 s each on 16 vCPUs (AMD EPYC, AMD EPYC 9755, Intel Xeon).", "r²SCAN+rVV10 single point, with a search for lower electronic states, 25 runs (160 to 161 atoms): 104 to 1,383 s each on 16 vCPUs (AMD EPYC, AMD EPYC 9755, Intel Xeon, Intel Xeon 6975P-C, Intel Xeon Platinum 8259CL).", "search for the step's paths with the learned potential PET-MAD and D3(BJ), 2 runs (161 atoms): 1,976 to 2,124 s each on 16 vCPUs (AMD EPYC, Intel Xeon).", "starts for a second search with the learned potential PET-MAD and D3(BJ), 2 runs (161 atoms): 258 to 302 s each on 8 vCPUs (AMD EPYC, Intel Xeon).", "searches for saddles and their ends with a learned potential, and not DFT, 2 runs (161 atoms): 18 to 161 s each on one shared H100.", "r²SCAN+rVV10 relaxation of a molecule in the DFT code, with the learned potential PET-MAD choosing the steps (1 atoms): 19 s on 8 vCPUs (AMD EPYC).", "r²SCAN+rVV10 single point of a molecule in the DFT code, with a search for lower electronic states (1 atoms): 22 s on 8 vCPUs (AMD EPYC).", "r²SCAN+rVV10 search for saddles and their ends in the DFT code, with the learned potential PET-MAD choosing the steps, 2 runs (161 atoms): 3,673 to 5,698 s each on 16 vCPUs (Intel Xeon).", "search for the lowest product with the learned potential PET-MAD and D3(BJ) (161 atoms): 520 s on 16 vCPUs (AMD EPYC).", "rev-vdW-DF2 single point of a molecule in the DFT code, with a search for lower electronic states (1 atoms): 17 s on 8 vCPUs (AMD EPYC).", "RPBE single point of a molecule in the DFT code, with a search for lower electronic states (1 atoms): 8 s on 8 vCPUs (AMD EPYC).", "HSE06-D3(BJ) single point of a molecule in the DFT code, with a search for lower electronic states (1 atoms): 10 s on 8 vCPUs (AMD EPYC).", "ωB97M-V single point of a molecule in the DFT code, with a search for lower electronic states (1 atoms): 30 s on 8 vCPUs (AMD EPYC).", "rev-vdW-DF2 single point, with a search for lower electronic states, 5 runs (160 to 161 atoms): 96 to 343 s each on 16 vCPUs (AMD EPYC, Intel Xeon).", "RPBE single point, with a search for lower electronic states, 5 runs (160 to 161 atoms): 75 to 280 s each on 16 vCPUs (AMD EPYC, Intel Xeon).", "HSE06-D3(BJ) single point, with a search for lower electronic states, 5 runs (160 to 161 atoms): 20 to 41 s each on one H100.", "ωB97M-V single point, with a search for lower electronic states, 3 runs (160 to 161 atoms): 46 to 63 s each on one H100.", "r²SCAN+rVV10 force constants by finite differences in the DFT code, 16 runs (160 to 161 atoms): 536 to 4,210 s each on 16 vCPUs (AMD EPYC, Intel Xeon).", "r²SCAN+rVV10 force constants by finite differences in the DFT code (1 atoms): 24 s on 8 vCPUs (AMD EPYC).", "single points on a second search's paths with the learned potential PET-MAD and D3(BJ) (161 atoms): 47 s on 4 vCPUs (Intel Xeon).", "rev-vdW-DF2 single points on 3 structures in the DFT code, with a search for lower electronic states, 2 runs (161 atoms): 515 to 941 s each on 16 vCPUs (AMD EPYC 9755, Intel Xeon).", "RPBE single points on 3 structures in the DFT code, with a search for lower electronic states, 2 runs (161 atoms): 825 to 1,727 s each on 16 vCPUs (AMD EPYC, Intel Xeon).", "HSE06-D3(BJ) single points on 3 structures in the DFT code, with a search for lower electronic states, 2 runs (161 atoms): 85 to 102 s each on one H100.", "single points of a molecule or a capped cluster in HSE06-D3(BJ), ωB97M-V, r²SCAN+rVV10, in a triple-zeta basis, in the DFT code, 11 runs (1 to 31 atoms): 3 to 896 s each on 8 vCPUs (AMD EPYC, AMD EPYC 9755, Intel Xeon).", "CCSD(T) of a molecule or a capped cluster in a triple-zeta basis, with MP2 in a quadruple-zeta one, in the DFT code, 4 runs (23 to 24 atoms): 219 to 3,233 s each on 32 vCPUs (AMD EPYC, Intel Xeon).", "CCSD(T) of a molecule or a capped cluster in a triple-zeta basis, with MP2 in a quadruple-zeta one, in the DFT code (1 atoms): 5 s on 8 vCPUs (AMD EPYC).", "search for open lines to the bond with the learned potential PET-MAD and D3(BJ) (161 atoms): 1,472 s on 16 vCPUs (AMD EPYC).", "r²SCAN+rVV10 search for a direct attack in the DFT code, with the learned potential PET-MAD choosing the steps, 5 runs (161 atoms): 3,234 to 5,907 s each on 16 vCPUs (AMD EPYC, Intel Xeon).", "first guesses at the step's saddles with the learned potential PET-MAD and D3(BJ) (161 atoms): 360 s on 16 vCPUs (AMD EPYC).", "relaxations with a learned potential, and not DFT (161 atoms): 34 s on one shared H100.", "checks of the proposed structures with the learned potential PET-MAD and D3(BJ) (161 atoms): 24 s on 8 vCPUs (AMD EPYC).", "search for an intact product with the learned potential PET-MAD and D3(BJ) (161 atoms): 620 s on 16 vCPUs (AMD EPYC).", "r²SCAN+rVV10 search for a saddle and its ends in the DFT code, with the learned potential PET-MAD choosing the steps, 2 runs (161 atoms): 1,981 to 2,801 s each on 16 vCPUs (AMD EPYC 9755).", "rev-vdW-DF2 single points on 4 structures in the DFT code, with a search for lower electronic states (161 atoms): 933 s on 16 vCPUs (AMD EPYC).", "RPBE single points on 4 structures in the DFT code, with a search for lower electronic states (161 atoms): 585 s on 16 vCPUs (AMD EPYC).", "HSE06-D3(BJ) single points on 4 structures in the DFT code, with a search for lower electronic states (161 atoms): 127 s on one H100."]}